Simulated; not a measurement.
{"material": "amorphous Mo₄₆B₃₄Al₂₀", "nominal_atomic_percent": {"Al": 20.0, "B": 34.0, "Mo": 46.0}, "how_its_cells_were_made": "The learned potential PET-MAD-S 1.6 cooled 6 melts of about 100 atoms (starting temperature 3500 to 3800 K) at 96 to 100 K/ps, with its pressure corrected to DFT's, to 45% of their starting temperature, and then to 300 K in a few ps. VASP, in r²SCAN at one k-point, without spin, then relaxed each glass's atoms and volume at 0 K. So fast a quench leaves more disorder than a real glass has, and the composition may really crystallise or unmix.", "cells": 5, "density": {"method": "The volume that VASP's r²SCAN gave after the learned potential's quench.", "known_error": "Against 31 measured amorphous metals it was 3% high on average, and its root-mean-square error in a change was 9%.", "g_per_cm3": 7.13}, "resistivity": {"method": "Calculated by the Kubo–Greenwood formula, in r²SCAN without spin, by our plane-wave PAW DFT code, at 500 eV on a shifted 3×3×3 mesh. The formula's delta function is broadened to a half-width of 0.1 eV at 1/e of its height. The cells' conductivities are averaged over the axes and then over the cells. The structure is VASP's relaxed one, with no thermal motion, so the temperature enters only by the Fermi function. Spin–orbit coupling, localisation beyond the cell, and a real sample's impurities, voids and surfaces are left out.", "known_error": "It narrowly missed our bar on 93 measured amorphous metals with under 40% of Mn, Fe and Co. It was about 10% low on average, and the root-mean-square error of the logarithm was 26% (32% among films), against 53% for one constant. By a split made afterwards, the 71 that are based on transition metals give 21% against 28%, with 83% of clearly different pairs in the right order, where our bar is 85%. All ten that measure over 300 µΩ cm came out at 0.4 to 0.7 of that. Only one of the 93 held nitrogen, and none was a boride or phosphide of an early transition metal.", "numerical_tests": "In tests on other cells, a 4×4×4 mesh moved seven resistivities by −2 to +7%. In PBEsol, 200 atoms moved three glasses' by about 1%, and raised a better conductor's by 19%. Our own sum on VASP's matrix elements agreed within 3% in three cells, in r²SCAN and PBEsol.", "cautions": ["Some of these results are doubtful; see the notes after them."], "at_300_k_microohm_cm": 210.0, "its_standard_error_over_the_cells": 7.0, "by_cell_microohm_cm": {"1": 223.0, "2": 229.0, "3": 204.0, "4": 204.0, "5": 195.0}, "at_other_broadenings_microohm_cm": {"0.05 eV": 229.0, "0.2 eV": 197.0, "0.4 eV": 181.0}, "notes_on_the_results": {"cautions": ["In cells 1, 2, 3 and 4, the program found no broadening at which the conductivity is level at 300 K.", "The ten checked alloys that were calculated at over 200 µΩ cm came out at 0.5 to 1.4 of their measured values, and mostly too low."]}}, "thermal_conductivity": {"method": "The electrons' part is from the same Kubo–Greenwood sums, in r²SCAN without spin, by our plane-wave PAW DFT code. The vibrations' part is by the harmonic theory of Allen and Feldman, in r²SCAN without spin, by our plane-wave PAW DFT code. That relaxed the atoms of cells 1 and 2 again, and found the force constants by perturbation theory, at 500 eV and Γ with the levels smeared by 0.2 eV. They were interpolated to 4×4×4 wavevectors, and the theory's delta function was given a standard deviation of 0.83 to 0.86 meV. The structure is frozen at every temperature. Anharmonicity and the long free paths of sound waves are left out.", "known_error": "It failed our check on 17 totals from laboratories, with a root-mean-square error of the logarithm of 44%, against 42% for a guess from one resistivity for all. Without one paper's three Fe–Sn films, whose values are indirect, those are 27 and 39%. By a split made afterwards, the seven non-magnetic ones, all bulk glasses of Zr or Pd, give 9 and 15%, but are too few to judge by. The electrons' part has the resistivity's error. In five non-magnetic glasses the vibrations' part was 0.4 to 0.8 of what the measured total leaves after the Wiedemann–Franz law. Only room temperature was compared.", "total_at_300_k_w_per_m_k": 4.15, "electrons_part_at_300_k_w_per_m_k": 3.52, "their_lorenz_number_v2_per_k2": 2.46e-08, "vibrations_part_at_300_k_w_per_m_k": 0.63, "total_by_temperature_w_per_m_k": {"100 K": 1.6, "150 K": 2.28, "200 K": 2.91, "250 K": 3.53, "300 K": 4.15, "400 K": 5.39, "500 K": 6.67, "600 K": 7.97}}, "thermopower": {"method": "The same Kubo–Greenwood sums, in r²SCAN without spin, by our plane-wave PAW DFT code.", "known_error": "It isn't converged in the mesh or the broadening, and halving or doubling that flipped its sign in about a third of 270 alloys. In three papers' nine glasses, eight of them based on Ca or Ga, its sign was right, and its root-mean-square error was 4 µV/K, against 6 for guessing zero. It didn't follow their changes with composition.", "at_300_k_microvolt_per_k": 1.6, "its_standard_error_over_the_cells": 2.0, "at_other_broadenings_microvolt_per_k": {"0.05 eV": -2.0, "0.2 eV": 0.8}}, "density_of_states": {"method": "Our sums over the same levels, in r²SCAN without spin, by our plane-wave PAW DFT code, each broadened by exp(−x²/s²) with s = 0.15 eV, and counting both spins.", "known_error": "It wasn't checked against measurements. A measured Sommerfeld coefficient is larger than the bare one, by the electrons' coupling to vibrations and spins.", "at_the_fermi_level_per_ev_and_atom": 0.43, "bare_sommerfeld_coefficient_mj_per_k2_and_mole_of_atoms": 1.0, "by_depth_below_the_fermi_level_per_ev_and_atom": {"0.5 eV": 0.5, "1 eV": 0.53, "1.5 eV": 0.61, "2 eV": 0.66, "2.5 eV": 0.69, "3 eV": 0.7, "3.5 eV": 0.69, "4 eV": 0.66, "4.5 eV": 0.55, "5 eV": 0.44, "5.5 eV": 0.35, "6 eV": 0.3, "6.5 eV": 0.23, "7 eV": 0.22, "7.5 eV": 0.19, "8 eV": 0.18}}, "thermodynamics": {"method": "Our harmonic sums over the modes of cells 1 and 2, in r²SCAN without spin, by our plane-wave PAW DFT code, at constant volume and with no part for electrons or spins.", "known_error": "They weren't checked against measurements. They leave out anharmonicity, expansion, the glass transition and the configurational entropy.", "heat_capacity_j_per_g_k": {"100 K": 0.17, "150 K": 0.252, "200 K": 0.308, "250 K": 0.348, "300 K": 0.375, "400 K": 0.409, "500 K": 0.428, "600 K": 0.439}, "vibrational_entropy_at_300_k_j_per_k_and_mole_of_atoms": 21.5, "zero_point_energy_mev_per_atom": 60.2}, "notes_on_the_results": {"remarks": ["One melt gave no relaxation. The relaxation stalled."]}, "run_times": ["r²SCAN ground state and Kubo–Greenwood sums in our DFT code, 5 runs (100 atoms): 92 to 113 s each on 16 vCPUs (AMD EPYC).", "r²SCAN relaxation, perturbation theory and Allen–Feldman sums in our DFT code, 2 runs (100 atoms): 360 to 378 s each on 16 vCPUs (AMD EPYC)."]}